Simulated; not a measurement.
{"formula": "PdCuAl2", "space_group": "P4/mmm", "property": "electric field gradients and quadrupole couplings", "method": {"name": "r²SCAN", "program": "our DFT code", "known_error": "In our tests on 74 crystals, 83 quadrupole couplings of various elements lay typically 10% from the measured ones, and within 25% four times in five, though small ones can be far off."}, "notes": ["The gradients are for atoms at rest. Vzz is the tensor's principal value of largest size. A coupling is the size of eQVzz/h, for the isotope's tabulated quadrupole moment Q (Stone, IAEA, INDC(NDS)-0833, 2021).", "The gradient at Pd is what is left of large parts that cancel. In our repeats of gradients over 0.3 × 10²¹ V/m² that passed our other checks, our DFT code's and VASP's sizes differed by over a quarter at 3 of 36 sites of Pd and 12 of 55 of Pt."], "caution": "Some of these results are doubtful; see the notes after them.", "values": {"sites": {"Pd": {"Vzz_1e21_V_per_m2": 0.79, "asymmetry": 0.0, "isotope": "105Pd", "quadrupole_coupling_size_MHz": 12.7, "highest_NQR_line_MHz": 3.8}, "Cu": {"Vzz_1e21_V_per_m2": -1.17, "asymmetry": 0.0, "Vzz_axis": "along c", "isotope": "63Cu", "quadrupole_coupling_size_MHz": 6.21, "highest_NQR_line_MHz": 3.11}, "Al": {"Vzz_1e21_V_per_m2": -0.14, "asymmetry": 0.0, "isotope": "27Al", "quadrupole_coupling_size_MHz": 0.482, "highest_NQR_line_MHz": 0.145}}}, "structure": {"cell": {"a": 3.005, "c": 6.004}, "sites": [["Pd", "1a", 0, 0, 0], ["Cu", "1b", 0, 0, 0.5], ["Al", "2h", 0.5, 0.5, 0.2574]], "relaxed_in": "r²SCAN", "starting_structure": "a calculated one from the Alexandria database"}, "ground_state": {"method": "r²SCAN", "program": "our DFT code", "energy_above_hull_meV_per_atom": 17, "magnetic_order": "none"}, "notes_on_the_results": {"notes": ["At Cu, a coarser mesh of k-points changes the gradient by 7%.", "By Löwdin's projections, Cu's d orbitals hold 9.72 electrons, and dxy + dx²−y² − (dxz + dyz)/2 − dz² is −0.02, with z along the axis of Vzz. These counts move charge from anions to cations, so they compare only between sites with like neighbours, and to about 0.03 electron. A positive imbalance makes Vzz more positive, but uneven p orbitals, which aren't counted, often outweigh it.", "At Pd and Al, a coarser mesh of k-points may change the gradient by up to a quarter, or by 0.04 × 10²¹ V/m² where it is small."]}, "run_times": {"this_property": ["Our DFT code, r²SCAN single point with electric field gradients (4 atoms, 17,576 k-points): 7 s on 16 vCPUs (AMD EPYC).", "Our DFT code, r²SCAN single point with electric field gradients (4 atoms, 7,056 k-points): 33 s on 4 vCPUs (Intel Xeon).", "Our DFT code, r²SCAN single point (4 atoms, 3,872 k-points): 28 s on 4 vCPUs (Intel Xeon).", "Together these used 5.9 vCPU-minutes."]}}